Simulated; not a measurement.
{"material": "amorphous Sc₀.₆B₀.₄O₁.₅ on 4H-SiC", "family": "amorphous insulators on GaN and silicon carbide", "design": {"channel": "4H-SiC", "host": "Sc", "guest": "B", "share": 0.4, "nitrogen": 0}, "what": "one periodic stack of amorphous Sc₀.₆B₀.₄O₁.₅ and 4H-SiC(0001), with two interfaces", "formula": "Sc25B17C120H24O75Si120", "method": "Quenched from the melt with the learned potential PET-MAD, and partly relaxed in r²SCAN with the channel's inner planes held. The barriers use this stack's line-up, HSE06 edges for the channel, and dielectric-dependent PBE0 edges for the vibrating glass. The channel is two mirrored halves, whose backs are capped with hydrogen and face each other across a gap.", "check_against_measurements": {"summary": "Barriers for holes were compared with 18 photoemission values from three groups, mostly of simple oxides on GaN. A change of insulator within one group's values was 0.63 eV off, against 1.03 eV for predicting no change, but among the metal oxides alone it was hardly better than predicting no change. Barriers for electrons failed the same check (1.6 eV off, no better than no change), and oxynitrides, the interface's own dipole and the other properties are unchecked.", "properties": {"barrier for holes": {"bar": "missed, with an error in a change of 0.63 eV, where 0.5 was allowed and predicting no change gives 1.03", "least_change_taken_as_resolved": "0.65 eV"}}, "failed": {"barrier for electrons": "an error in a change of 1.63 eV, against a bar of 0.50 and 1.60 for predicting no change"}}, "known_limit": "Against 12 measured cases on GaN and SiC, ten of this method's conduction edges were within about 0.8 eV, as often high as low. MgO's was about 3 eV too low, and that of an oxide of Al and Ti 1.5 eV too high. So a change in the barrier for electrons between insulators was no better than predicting none.", "caveats": ["By our own rule, a cell is partly crystallised if its cations' strongest Bragg peak is over half a perfect crystal's. Glassy ones have 0.15 to 0.4 of it, and some lie between.", "The hybrid's gaps of these glasses can miss those of real films by about 2 eV either way. Silica's is 9.9 eV against a measured 8.9 (Afanas'ev and Stesmans, 2000), and MgO's barriers on GaN are 2.3 eV for holes and 0.1 for electrons, against a measured 1.2 and 2.8 (Supardan and colleagues, 2019)."], "quench_ps": 14.1, "partly_crystallised": false, "strongest_bragg_peak_of_the_cations": 0.141, "barriers_ev": {"electrons": 1.731, "holes": 2.132}, "r2scan_gap_at_one_k_point_ev": 2.926, "largest_force_left_ev_angstrom": 0.083, "structure_from_learned_potential": {"lattice_angstrom": [[9.228, 5.328, 0.0], [-9.228, 5.328, 0.0], [0.0, 0.0, 45.574]], "sites_fractional": [["Si", 0.9984, 0.5064, 0.6013], ["Si", 0.1692, 0.8348, 0.6022], ["Si", 0.0, 0.0051, 0.6022], ["Si", 0.1641, 0.3366, 0.6017], ["Si", 0.3309, 0.6683, 0.6013], ["Si", 0.3312, 0.1664, 0.6016], ["Si", 0.5017, 0.4998, 0.5993], ["Si", 0.6612, 0.8356, 0.601], ["Si", 0.4964, 0.0022, 0.602], ["Si", 0.6644, 0.3368, 0.5985], ["Si", 0.8322, 0.6738, 0.6023], ["Si", 0.8299, 0.1698, 0.602], ["C", 0.1649, 0.6679, 0.587], ["C", 0.332, 0.0013, 0.5873], ["C", 0.1657, 0.1704, 0.5881], ["C", 0.3336, 0.5007, 0.5883], ["C", 0.4969, 0.8363, 0.5874], ["C", 0.4971, 0.3327, 0.5863], ["C", 0.6653, 0.6702, 0.5871], ["C", 0.8316, 0.003, 0.5885], ["C", 0.6646, 0.1688, 0.5877], ["C", 0.8319, 0.5055, 0.5874], ["C", 0.0013, 0.8376, 0.5889], ["C", 0.9972, 0.3363, 0.5882], ["Si", 0.1663, 0.6671, 0.546], ["Si", 0.333, 0.9998, 0.5462], ["Si", 0.1664, 0.1671, 0.5464], ["Si", 0.3333, 0.4999, 0.5462], ["Si", 0.4991, 0.8339, 0.5462], ["Si", 0.4991, 0.3327, 0.5454], ["Si", 0.6666, 0.6675, 0.5459], ["Si", 0.8332, 0.0006, 0.5465], ["Si", 0.6662, 0.1666, 0.546], ["Si", 0.8336, 0.5015, 0.546], ["Si", 0.0004, 0.8342, 0.5468], ["Si", 0.9994, 0.3337, 0.5464], ["C", 0.1667, 0.5, 0.5324], ["C", 0.3333, 0.8333, 0.5324], ["C", 0.1667, 1.0, 0.5324], ["C", 0.3333, 0.3333, 0.5324], ["C", 0.5, 0.6667, 0.5324], ["C", 0.5, 0.1667, 0.5324], ["C", 0.6667, 0.5, 0.5324], ["C", 0.8333, 0.8333, 0.5324], ["C", 0.6667, 1.0, 0.5324], ["C", 0.8333, 0.3333, 0.5324], ["C", 0.0, 0.6667, 0.5324], ["C", 0.0, 0.1667, 0.5324], ["Si", 0.1667, 0.5, 0.4908], ["Si", 0.3333, 0.8333, 0.4908], ["Si", 0.1667, 1.0, 0.4908], ["Si", 0.3333, 0.3333, 0.4908], ["Si", 0.5, 0.6667, 0.4908], ["Si", 0.5, 0.1667, 0.4908], ["Si", 0.6667, 0.5, 0.4908], ["Si", 0.8333, 0.8333, 0.4908], ["Si", 0.6667, 1.0, 0.4908], ["Si", 0.8333, 0.3333, 0.4908], ["Si", 0.0, 0.6667, 0.4908], ["Si", 0.0, 0.1667, 0.4908], ["C", 0.1667, 0.6667, 0.477], ["C", 0.3333, 0.0, 0.477], ["C", 0.1667, 0.1667, 0.477], ["C", 0.3333, 0.5, 0.477], ["C", 0.5, 0.8333, 0.477], ["C", 0.5, 0.3333, 0.477], ["C", 0.6667, 0.6667, 0.477], ["C", 0.8333, 0.0, 0.477], ["C", 0.6667, 0.1667, 0.477], ["C", 0.8333, 0.5, 0.477], ["C", 0.0, 0.8333, 0.477], ["C", 0.0, 0.3333, 0.477], ["Si", 0.1667, 0.6667, 0.4356], ["Si", 0.3333, 0.0, 0.4356], ["Si", 0.1667, 0.1667, 0.4356], ["Si", 0.3333, 0.5, 0.4356], ["Si", 0.5, 0.8333, 0.4356], ["Si", 0.5, 0.3333, 0.4356], ["Si", 0.6667, 0.6667, 0.4356], ["Si", 0.8333, 0.0, 0.4356], ["Si", 0.6667, 0.1667, 0.4356], ["Si", 0.8333, 0.5, 0.4356], ["Si", 0.0, 0.8333, 0.4356], ["Si", 0.0, 0.3333, 0.4356], ["C", 1.0, 0.5, 0.4219], ["C", 0.1667, 0.8333, 0.4219], ["C", 0.0, 0.0, 0.4219], ["C", 0.1667, 0.3333, 0.4219], ["C", 0.3333, 0.6667, 0.4219], ["C", 0.3333, 0.1667, 0.4219], ["C", 0.5, 0.5, 0.4219], ["C", 0.6667, 0.8333, 0.4219], ["C", 0.5, 1.0, 0.4219], ["C", 0.6667, 0.3333, 0.4219], ["C", 0.8333, 0.6667, 0.4219], ["C", 0.8333, 0.1667, 0.4219], ["Si", 1.0, 0.5, 0.3803], ["Si", 0.1667, 0.8333, 0.3803], ["Si", 0.0, 0.0, 0.3803], ["Si", 0.1667, 0.3333, 0.3803], ["Si", 0.3333, 0.6667, 0.3803], ["Si", 0.3333, 0.1667, 0.3803], ["Si", 0.5, 0.5, 0.3803], ["Si", 0.6667, 0.8333, 0.3803], ["Si", 0.5, 1.0, 0.3803], ["Si", 0.6667, 0.3333, 0.3803], ["Si", 0.8333, 0.6667, 0.3803], ["Si", 0.8333, 0.1667, 0.3803], ["C", 0.1667, 0.6667, 0.3665], ["C", 0.3333, 0.0, 0.3665], ["C", 0.1667, 0.1667, 0.3665], ["C", 0.3333, 0.5, 0.3665], ["C", 0.5, 0.8333, 0.3665], ["C", 0.5, 0.3333, 0.3665], ["C", 0.6667, 0.6667, 0.3665], ["C", 0.8333, 0.0, 0.3665], ["C", 0.6667, 0.1667, 0.3665], ["C", 0.8333, 0.5, 0.3665], ["C", 0.0, 0.8333, 0.3665], ["C", 0.0, 0.3333, 0.3665], ["H", 0.1667, 0.6667, 0.343], ["H", 0.3333, 0.0, 0.343], ["H", 0.1667, 0.1667, 0.343], ["H", 0.3333, 0.5, 0.343], ["H", 0.5, 0.8333, 0.343], ["H", 0.5, 0.3333, 0.343], ["H", 0.6667, 0.6667, 0.343], ["H", 0.8333, 0.0, 0.343], ["H", 0.6667, 0.1667, 0.343], ["H", 0.8333, 0.5, 0.343], ["H", 0.0, 0.8333, 0.343], ["H", 0.0, 0.3333, 0.343], ["Si", 0.0052, 0.4953, 0.0009], ["Si", 0.161, 0.826, 0.9998], ["Si", 0.0023, 0.9985, 0.9984], ["Si", 0.1646, 0.3304, 0.0016], ["Si", 0.3354, 0.6673, 0.9999], ["Si", 0.3327, 0.1639, 0.9974], ["Si", 0.4983, 0.4961, 0.9995], ["Si", 0.6684, 0.8292, 0.0035], ["Si", 0.5034, 0.9954, 0.9988], ["Si", 0.665, 0.3293, 0.9993], ["Si", 0.8296, 0.6682, 0.9996], ["Si", 0.8338, 0.166, 0.0001], ["C", 0.1678, 0.6646, 0.0141], ["C", 0.3328, 0.9961, 0.0115], ["C", 0.1682, 0.1648, 0.013], ["C", 0.3332, 0.4993, 0.0134], ["C", 0.5012, 0.8313, 0.0144], ["C", 0.4983, 0.3293, 0.0131], ["C", 0.6641, 0.6608, 0.0153], ["C", 0.8359, 0.9993, 0.0135], ["C", 0.6654, 0.1644, 0.0138], ["C", 0.8355, 0.4999, 0.0112], ["C", 0.9978, 0.831, 0.0137], ["C", 0.9991, 0.33, 0.0154], ["Si", 0.1669, 0.6664, 0.0554], ["Si", 0.3335, 0.9999, 0.0543], ["Si", 0.1672, 0.1661, 0.0548], ["Si", 0.3336, 0.5002, 0.0551], ["Si", 0.4998, 0.8332, 0.0556], ["Si", 0.4992, 0.3321, 0.0548], ["Si", 0.6661, 0.6652, 0.056], ["Si", 0.8345, 0.0005, 0.0552], ["Si", 0.666, 0.1661, 0.0551], ["Si", 0.8337, 0.5001, 0.0545], ["Si", 0.9994, 0.833, 0.0551], ["Si", 0.9997, 0.3327, 0.056], ["C", 0.1667, 0.5, 0.0689], ["C", 0.3333, 0.8333, 0.0689], ["C", 0.1667, 1.0, 0.0689], ["C", 0.3333, 0.3333, 0.0689], ["C", 0.5, 0.6667, 0.0689], ["C", 0.5, 0.1667, 0.0689], ["C", 0.6667, 0.5, 0.0689], ["C", 0.8333, 0.8333, 0.0689], ["C", 0.6667, 1.0, 0.0689], ["C", 0.8333, 0.3333, 0.0689], ["C", 0.0, 0.6667, 0.0689], ["C", 0.0, 0.1667, 0.0689], ["Si", 0.1667, 0.5, 0.1105], ["Si", 0.3333, 0.8333, 0.1105], ["Si", 0.1667, 1.0, 0.1105], ["Si", 0.3333, 0.3333, 0.1105], ["Si", 0.5, 0.6667, 0.1105], ["Si", 0.5, 0.1667, 0.1105], ["Si", 0.6667, 0.5, 0.1105], ["Si", 0.8333, 0.8333, 0.1105], ["Si", 0.6667, 1.0, 0.1105], ["Si", 0.8333, 0.3333, 0.1105], ["Si", 0.0, 0.6667, 0.1105], ["Si", 0.0, 0.1667, 0.1105], ["C", 0.1667, 0.6667, 0.1243], ["C", 0.3333, 0.0, 0.1243], ["C", 0.1667, 0.1667, 0.1243], ["C", 0.3333, 0.5, 0.1243], ["C", 0.5, 0.8333, 0.1243], ["C", 0.5, 0.3333, 0.1243], ["C", 0.6667, 0.6667, 0.1243], ["C", 0.8333, 0.0, 0.1243], ["C", 0.6667, 0.1667, 0.1243], ["C", 0.8333, 0.5, 0.1243], ["C", 0.0, 0.8333, 0.1243], ["C", 0.0, 0.3333, 0.1243], ["Si", 0.1667, 0.6667, 0.1658], ["Si", 0.3333, 0.0, 0.1658], ["Si", 0.1667, 0.1667, 0.1658], ["Si", 0.3333, 0.5, 0.1658], ["Si", 0.5, 0.8333, 0.1658], ["Si", 0.5, 0.3333, 0.1658], ["Si", 0.6667, 0.6667, 0.1658], ["Si", 0.8333, 0.0, 0.1658], ["Si", 0.6667, 0.1667, 0.1658], ["Si", 0.8333, 0.5, 0.1658], ["Si", 0.0, 0.8333, 0.1658], ["Si", 0.0, 0.3333, 0.1658], ["C", 1.0, 0.5, 0.1794], ["C", 0.1667, 0.8333, 0.1794], ["C", 0.0, 0.0, 0.1794], ["C", 0.1667, 0.3333, 0.1794], ["C", 0.3333, 0.6667, 0.1794], ["C", 0.3333, 0.1667, 0.1794], ["C", 0.5, 0.5, 0.1794], ["C", 0.6667, 0.8333, 0.1794], ["C", 0.5, 1.0, 0.1794], ["C", 0.6667, 0.3333, 0.1794], ["C", 0.8333, 0.6667, 0.1794], ["C", 0.8333, 0.1667, 0.1794], ["Si", 1.0, 0.5, 0.221], ["Si", 0.1667, 0.8333, 0.221], ["Si", 0.0, 0.0, 0.221], ["Si", 0.1667, 0.3333, 0.221], ["Si", 0.3333, 0.6667, 0.221], ["Si", 0.3333, 0.1667, 0.221], ["Si", 0.5, 0.5, 0.221], ["Si", 0.6667, 0.8333, 0.221], ["Si", 0.5, 1.0, 0.221], ["Si", 0.6667, 0.3333, 0.221], ["Si", 0.8333, 0.6667, 0.221], ["Si", 0.8333, 0.1667, 0.221], ["C", 0.1667, 0.6667, 0.2348], ["C", 0.3333, 0.0, 0.2348], ["C", 0.1667, 0.1667, 0.2348], ["C", 0.3333, 0.5, 0.2348], ["C", 0.5, 0.8333, 0.2348], ["C", 0.5, 0.3333, 0.2348], ["C", 0.6667, 0.6667, 0.2348], ["C", 0.8333, 0.0, 0.2348], ["C", 0.6667, 0.1667, 0.2348], ["C", 0.8333, 0.5, 0.2348], ["C", 0.0, 0.8333, 0.2348], ["C", 0.0, 0.3333, 0.2348], ["H", 0.1667, 0.6667, 0.2583], ["H", 0.3333, 0.0, 0.2583], ["H", 0.1667, 0.1667, 0.2583], ["H", 0.3333, 0.5, 0.2583], ["H", 0.5, 0.8333, 0.2583], ["H", 0.5, 0.3333, 0.2583], ["H", 0.6667, 0.6667, 0.2583], ["H", 0.8333, 0.0, 0.2583], ["H", 0.6667, 0.1667, 0.2583], ["H", 0.8333, 0.5, 0.2583], ["H", 0.0, 0.8333, 0.2583], ["H", 0.0, 0.3333, 0.2583], ["Sc", 0.0834, 0.5783, 0.7794], ["O", 0.4988, 0.0088, 0.6381], ["O", 0.2875, 0.8372, 0.8651], ["B", 0.647, 0.9351, 0.8067], ["O", 0.1386, 0.4535, 0.9232], ["Sc", 0.0465, 0.745, 0.8668], ["O", 0.9752, 0.8622, 0.748], ["O", 0.0893, 0.4295, 0.8539], ["B", 0.7813, 0.0718, 0.8964], ["O", 0.9017, 0.199, 0.7529], ["O", 0.3318, 0.1635, 0.9605], ["O", 0.6877, 0.7318, 0.9224], ["B", 0.8252, 0.2556, 0.7664], ["O", 0.8367, 0.1799, 0.965], ["B", 0.0606, 0.064, 0.6651], ["O", 0.0378, 0.4886, 0.9648], ["B", 0.1211, 0.5315, 0.8335], ["O", 0.3652, 0.7428, 0.9049], ["Sc", 0.5215, 0.8112, 0.9358], ["O", 0.0592, 0.184, 0.6782], ["Sc", 0.1706, 0.0062, 0.7238], ["O", 0.1566, 0.5015, 0.7474], ["O", 0.0315, 0.6098, 0.8995], ["O", 0.5279, 0.4912, 0.6359], ["O", 0.1859, 0.8317, 0.6378], ["O", 0.3402, 0.6817, 0.9638], ["O", 0.1295, 0.9154, 0.8319], ["Sc", 0.9188, 0.02, 0.7632], ["O", 0.8414, 0.0166, 0.8788], ["O", 0.6626, 0.3535, 0.6356], ["O", 0.7221, 0.0768, 0.8124], ["O", 0.058, 0.617, 0.8307], ["O", 0.7087, 0.8515, 0.7416], ["Sc", 0.5057, 0.3411, 0.9384], ["B", 0.0809, 0.9805, 0.8167], ["B", 0.5998, 0.3073, 0.889], ["O", 0.6791, 0.3183, 0.8645], ["O", 0.6421, 0.4715, 0.6771], ["O", 0.5017, 0.4915, 0.9638], ["B", 0.7245, 0.7346, 0.9509], ["O", 0.4759, 0.9623, 0.6964], ["Sc", 0.8364, 0.3419, 0.6636], ["O", 0.2762, 0.8934, 0.9153], ["O", 0.34, 0.6959, 0.6944], ["O", 0.3602, 0.8088, 0.7389], ["Sc", 0.7262, 0.4408, 0.7707], ["Sc", 0.6547, 0.5081, 0.8497], ["O", 0.0001, 0.0217, 0.6379], ["B", 0.6742, 0.7965, 0.7138], ["Sc", 0.6781, 0.6999, 0.6635], ["Sc", 0.0926, 0.3109, 0.7248], ["O", 0.5552, 0.2059, 0.9109], ["O", 0.339, 0.0132, 0.749], ["B", 0.3129, 0.8793, 0.7576], ["B", 0.6091, 0.4346, 0.649], ["O", 0.5016, 0.8459, 0.8147], ["O", 0.0508, 0.3955, 0.6807], ["B", 0.8886, 0.7264, 0.7586], ["Sc", 0.178, 0.6757, 0.9339], ["O", 0.8068, 0.683, 0.9635], ["B", 0.3212, 0.8359, 0.8936], ["Sc", 0.5443, 0.1522, 0.7248], ["O", 0.8365, 0.6941, 0.8604], ["Sc", 0.3238, 0.0139, 0.6657], ["Sc", 0.4349, 0.6304, 0.8109], ["Sc", 0.6805, 0.1592, 0.9384], ["O", 0.7462, 0.6757, 0.7682], ["O", 0.9297, 0.6237, 0.7607], ["Sc", 0.8326, 0.8336, 0.8893], ["O", 0.6691, 0.8096, 0.9673], ["O", 0.1406, 0.806, 0.964], ["O", 0.0297, 0.888, 0.9], ["O", 0.1555, 0.3446, 0.6376], ["O", 0.1526, 0.3358, 0.9657], ["O", 0.6815, 0.2092, 0.7612], ["B", 0.0884, 0.3102, 0.664], ["O", 0.5077, 0.6517, 0.7685], ["O", 0.819, 0.6815, 0.6378], ["O", 0.7147, 0.8667, 0.7916], ["O", 0.0153, 0.9934, 0.9631], ["O", 0.656, 0.9841, 0.9127], ["O", 0.5202, 0.5682, 0.8387], ["O", 0.6504, 0.8357, 0.6369], ["O", 0.3864, 0.1694, 0.7001], ["O", 0.3346, 0.1627, 0.6369], ["O", 0.6556, 0.3205, 0.9631], ["O", 0.666, 0.413, 0.8111], ["Sc", 0.1499, 0.9666, 0.9364], ["O", 0.1118, 0.9931, 0.6806], ["B", 0.3485, 0.826, 0.7062], ["Sc", 0.3336, 0.8979, 0.8227], ["O", 0.8158, 0.1756, 0.6385], ["O", 0.5649, 0.4148, 0.8938], ["O", 0.5233, 0.9851, 0.963], ["O", 0.3207, 0.6608, 0.6364], ["O", 0.9923, 0.515, 0.6374], ["Sc", 0.6572, 0.2225, 0.8235], ["B", 0.6601, 0.7528, 0.768], ["B", 0.1052, 0.4149, 0.9513], ["O", 0.8331, 0.2172, 0.9024], ["O", 0.2178, 0.5509, 0.8107], ["O", 0.7102, 0.2008, 0.6917], ["O", 0.5847, 0.6511, 0.7079], ["O", 0.221, 0.8324, 0.6966], ["O", 0.2384, 0.8082, 0.7821], ["Sc", 0.3653, 0.6081, 0.7324], ["O", 0.8905, 0.3796, 0.7835], ["O", 0.7314, 0.8855, 0.6898], ["Sc", 0.6434, 0.0044, 0.6684], ["O", 0.0984, 0.134, 0.7384], ["Sc", 0.9975, 0.4117, 0.8907], ["Sc", 0.4753, 0.3893, 0.7077], ["Sc", 0.1815, 0.6603, 0.6637], ["O", 0.5825, 0.3603, 0.7378], ["O", 0.0315, 0.0426, 0.8012], ["O", 0.456, 0.0966, 0.8217], ["O", 0.3056, 0.412, 0.7159]]}, "structure_after_r2scan": {"lattice_angstrom": [[9.228, 5.328, 0.0], [-9.228, 5.328, 0.0], [0.0, 0.0, 45.574]], "sites_fractional": [["Si", 0.9996, 0.5067, 0.6012], ["Si", 0.1704, 0.835, 0.6022], ["Si", 0.0015, 0.0056, 0.6024], ["Si", 0.1651, 0.3368, 0.6017], ["Si", 0.3323, 0.6683, 0.6012], ["Si", 0.3322, 0.167, 0.6017], ["Si", 0.5028, 0.5001, 0.5996], ["Si", 0.6624, 0.8361, 0.601], ["Si", 0.4979, 0.0027, 0.6018], ["Si", 0.6655, 0.3373, 0.5985], ["Si", 0.8339, 0.6743, 0.6022], ["Si", 0.8314, 0.1703, 0.6018], ["C", 0.1662, 0.6684, 0.587], ["C", 0.333, 0.0019, 0.5874], ["C", 0.1665, 0.1706, 0.5882], ["C", 0.3346, 0.5007, 0.5883], ["C", 0.498, 0.8365, 0.5874], ["C", 0.4981, 0.3331, 0.5865], ["C", 0.6661, 0.6706, 0.5873], ["C", 0.833, 0.0032, 0.5886], ["C", 0.6658, 0.1694, 0.5877], ["C", 0.833, 0.5055, 0.5874], ["C", 0.0027, 0.8383, 0.589], ["C", 0.9986, 0.3367, 0.5883], ["Si", 0.1665, 0.6671, 0.5461], ["Si", 0.3331, 0.9998, 0.5463], ["Si", 0.1665, 0.1671, 0.5465], ["Si", 0.3335, 0.4998, 0.5463], ["Si", 0.4992, 0.8339, 0.5462], ["Si", 0.4991, 0.3327, 0.5455], ["Si", 0.6667, 0.6675, 0.546], ["Si", 0.8334, 0.0006, 0.5465], ["Si", 0.6663, 0.1667, 0.546], ["Si", 0.8338, 0.5016, 0.546], ["Si", 0.0007, 0.8342, 0.5468], ["Si", 0.9996, 0.3337, 0.5464], ["C", 0.1667, 0.5, 0.5324], ["C", 0.3333, 0.8333, 0.5324], ["C", 0.1667, 1.0, 0.5324], ["C", 0.3333, 0.3333, 0.5324], ["C", 0.5, 0.6667, 0.5324], ["C", 0.5, 0.1667, 0.5324], ["C", 0.6667, 0.5, 0.5324], ["C", 0.8333, 0.8333, 0.5324], ["C", 0.6667, 1.0, 0.5324], ["C", 0.8333, 0.3333, 0.5324], ["C", 0.0, 0.6667, 0.5324], ["C", 0.0, 0.1667, 0.5324], ["Si", 0.1667, 0.5, 0.4908], ["Si", 0.3333, 0.8333, 0.4908], ["Si", 0.1667, 1.0, 0.4908], ["Si", 0.3333, 0.3333, 0.4908], ["Si", 0.5, 0.6667, 0.4908], ["Si", 0.5, 0.1667, 0.4908], ["Si", 0.6667, 0.5, 0.4908], ["Si", 0.8333, 0.8333, 0.4908], ["Si", 0.6667, 1.0, 0.4908], ["Si", 0.8333, 0.3333, 0.4908], ["Si", 0.0, 0.6667, 0.4908], ["Si", 0.0, 0.1667, 0.4908], ["C", 0.1667, 0.6667, 0.477], ["C", 0.3333, 0.0, 0.477], ["C", 0.1667, 0.1667, 0.477], ["C", 0.3333, 0.5, 0.477], ["C", 0.5, 0.8333, 0.477], ["C", 0.5, 0.3333, 0.477], ["C", 0.6667, 0.6667, 0.477], ["C", 0.8333, 0.0, 0.477], ["C", 0.6667, 0.1667, 0.477], ["C", 0.8333, 0.5, 0.477], ["C", 0.0, 0.8333, 0.477], ["C", 0.0, 0.3333, 0.477], ["Si", 0.1667, 0.6667, 0.4356], ["Si", 0.3333, 0.0, 0.4356], ["Si", 0.1667, 0.1667, 0.4356], ["Si", 0.3333, 0.5, 0.4356], ["Si", 0.5, 0.8333, 0.4356], ["Si", 0.5, 0.3333, 0.4356], ["Si", 0.6667, 0.6667, 0.4356], ["Si", 0.8333, 0.0, 0.4356], ["Si", 0.6667, 0.1667, 0.4356], ["Si", 0.8333, 0.5, 0.4356], ["Si", 0.0, 0.8333, 0.4356], ["Si", 0.0, 0.3333, 0.4356], ["C", 1.0, 0.5, 0.4219], ["C", 0.1667, 0.8333, 0.4219], ["C", 0.0, 0.0, 0.4219], ["C", 0.1667, 0.3333, 0.4219], ["C", 0.3333, 0.6667, 0.4219], ["C", 0.3333, 0.1667, 0.4219], ["C", 0.5, 0.5, 0.4219], ["C", 0.6667, 0.8333, 0.4219], ["C", 0.5, 1.0, 0.4219], ["C", 0.6667, 0.3333, 0.4219], ["C", 0.8333, 0.6667, 0.4219], ["C", 0.8333, 0.1667, 0.4219], ["Si", 1.0, 0.5, 0.3803], ["Si", 0.1667, 0.8333, 0.3803], ["Si", 0.0, 0.0, 0.3803], ["Si", 0.1667, 0.3333, 0.3803], ["Si", 0.3333, 0.6667, 0.3803], ["Si", 0.3333, 0.1667, 0.3803], ["Si", 0.5, 0.5, 0.3803], ["Si", 0.6667, 0.8333, 0.3803], ["Si", 0.5, 1.0, 0.3803], ["Si", 0.6667, 0.3333, 0.3803], ["Si", 0.8333, 0.6667, 0.3803], ["Si", 0.8333, 0.1667, 0.3803], ["C", 0.1667, 0.6667, 0.3665], ["C", 0.3333, 0.0, 0.3665], ["C", 0.1667, 0.1667, 0.3665], ["C", 0.3333, 0.5, 0.3665], ["C", 0.5, 0.8333, 0.3665], ["C", 0.5, 0.3333, 0.3665], ["C", 0.6667, 0.6667, 0.3665], ["C", 0.8333, 0.0, 0.3665], ["C", 0.6667, 0.1667, 0.3665], ["C", 0.8333, 0.5, 0.3665], ["C", 0.0, 0.8333, 0.3665], ["C", 0.0, 0.3333, 0.3665], ["H", 0.1667, 0.6667, 0.343], ["H", 0.3333, 0.0, 0.343], ["H", 0.1667, 0.1667, 0.343], ["H", 0.3333, 0.5, 0.343], ["H", 0.5, 0.8333, 0.343], ["H", 0.5, 0.3333, 0.343], ["H", 0.6667, 0.6667, 0.343], ["H", 0.8333, 0.0, 0.343], ["H", 0.6667, 0.1667, 0.343], ["H", 0.8333, 0.5, 0.343], ["H", 0.0, 0.8333, 0.343], ["H", 0.0, 0.3333, 0.343], ["Si", 0.0049, 0.4945, 0.001], ["Si", 0.1611, 0.825, 0.9999], ["Si", 0.0027, 0.9975, 0.9985], ["Si", 0.1648, 0.3299, 0.0017], ["Si", 0.3354, 0.666, 0.9999], ["Si", 0.3329, 0.1632, 0.9975], ["Si", 0.4988, 0.4953, 0.9996], ["Si", 0.6691, 0.8285, 0.0034], ["Si", 0.5036, 0.9943, 0.9989], ["Si", 0.6651, 0.3286, 0.9994], ["Si", 0.8303, 0.6672, 0.9999], ["Si", 0.8342, 0.1656, 0.0001], ["C", 0.1677, 0.6638, 0.0141], ["C", 0.3329, 0.9952, 0.0114], ["C", 0.1684, 0.1643, 0.013], ["C", 0.3335, 0.4982, 0.0134], ["C", 0.5017, 0.8301, 0.0143], ["C", 0.4988, 0.3286, 0.0131], ["C", 0.6645, 0.6603, 0.0153], ["C", 0.8361, 0.9986, 0.0134], ["C", 0.6657, 0.1637, 0.0137], ["C", 0.8353, 0.4989, 0.0112], ["C", 0.9984, 0.8301, 0.0138], ["C", 0.9993, 0.3293, 0.0154], ["Si", 0.1669, 0.6662, 0.0553], ["Si", 0.3335, 0.9996, 0.0542], ["Si", 0.1672, 0.166, 0.0547], ["Si", 0.3337, 0.5, 0.055], ["Si", 0.4999, 0.8329, 0.0555], ["Si", 0.4991, 0.3318, 0.0547], ["Si", 0.6661, 0.665, 0.0559], ["Si", 0.8346, 0.0003, 0.055], ["Si", 0.6659, 0.1659, 0.055], ["Si", 0.8337, 0.5, 0.0545], ["Si", 0.9994, 0.8328, 0.055], ["Si", 0.9996, 0.3325, 0.0559], ["C", 0.1667, 0.5, 0.0689], ["C", 0.3333, 0.8333, 0.0689], ["C", 0.1667, 1.0, 0.0689], ["C", 0.3333, 0.3333, 0.0689], ["C", 0.5, 0.6667, 0.0689], ["C", 0.5, 0.1667, 0.0689], ["C", 0.6667, 0.5, 0.0689], ["C", 0.8333, 0.8333, 0.0689], ["C", 0.6667, 1.0, 0.0689], ["C", 0.8333, 0.3333, 0.0689], ["C", 0.0, 0.6667, 0.0689], ["C", 0.0, 0.1667, 0.0689], ["Si", 0.1667, 0.5, 0.1105], ["Si", 0.3333, 0.8333, 0.1105], ["Si", 0.1667, 1.0, 0.1105], ["Si", 0.3333, 0.3333, 0.1105], ["Si", 0.5, 0.6667, 0.1105], ["Si", 0.5, 0.1667, 0.1105], ["Si", 0.6667, 0.5, 0.1105], ["Si", 0.8333, 0.8333, 0.1105], ["Si", 0.6667, 1.0, 0.1105], ["Si", 0.8333, 0.3333, 0.1105], ["Si", 0.0, 0.6667, 0.1105], ["Si", 0.0, 0.1667, 0.1105], ["C", 0.1667, 0.6667, 0.1243], ["C", 0.3333, 0.0, 0.1243], ["C", 0.1667, 0.1667, 0.1243], ["C", 0.3333, 0.5, 0.1243], ["C", 0.5, 0.8333, 0.1243], ["C", 0.5, 0.3333, 0.1243], ["C", 0.6667, 0.6667, 0.1243], ["C", 0.8333, 0.0, 0.1243], ["C", 0.6667, 0.1667, 0.1243], ["C", 0.8333, 0.5, 0.1243], ["C", 0.0, 0.8333, 0.1243], ["C", 0.0, 0.3333, 0.1243], ["Si", 0.1667, 0.6667, 0.1658], ["Si", 0.3333, 0.0, 0.1658], ["Si", 0.1667, 0.1667, 0.1658], ["Si", 0.3333, 0.5, 0.1658], ["Si", 0.5, 0.8333, 0.1658], ["Si", 0.5, 0.3333, 0.1658], ["Si", 0.6667, 0.6667, 0.1658], ["Si", 0.8333, 0.0, 0.1658], ["Si", 0.6667, 0.1667, 0.1658], ["Si", 0.8333, 0.5, 0.1658], ["Si", 0.0, 0.8333, 0.1658], ["Si", 0.0, 0.3333, 0.1658], ["C", 1.0, 0.5, 0.1794], ["C", 0.1667, 0.8333, 0.1794], ["C", 0.0, 0.0, 0.1794], ["C", 0.1667, 0.3333, 0.1794], ["C", 0.3333, 0.6667, 0.1794], ["C", 0.3333, 0.1667, 0.1794], ["C", 0.5, 0.5, 0.1794], ["C", 0.6667, 0.8333, 0.1794], ["C", 0.5, 1.0, 0.1794], ["C", 0.6667, 0.3333, 0.1794], ["C", 0.8333, 0.6667, 0.1794], ["C", 0.8333, 0.1667, 0.1794], ["Si", 1.0, 0.5, 0.221], ["Si", 0.1667, 0.8333, 0.221], ["Si", 0.0, 0.0, 0.221], ["Si", 0.1667, 0.3333, 0.221], ["Si", 0.3333, 0.6667, 0.221], ["Si", 0.3333, 0.1667, 0.221], ["Si", 0.5, 0.5, 0.221], ["Si", 0.6667, 0.8333, 0.221], ["Si", 0.5, 1.0, 0.221], ["Si", 0.6667, 0.3333, 0.221], ["Si", 0.8333, 0.6667, 0.221], ["Si", 0.8333, 0.1667, 0.221], ["C", 0.1667, 0.6667, 0.2348], ["C", 0.3333, 0.0, 0.2348], ["C", 0.1667, 0.1667, 0.2348], ["C", 0.3333, 0.5, 0.2348], ["C", 0.5, 0.8333, 0.2348], ["C", 0.5, 0.3333, 0.2348], ["C", 0.6667, 0.6667, 0.2348], ["C", 0.8333, 0.0, 0.2348], ["C", 0.6667, 0.1667, 0.2348], ["C", 0.8333, 0.5, 0.2348], ["C", 0.0, 0.8333, 0.2348], ["C", 0.0, 0.3333, 0.2348], ["H", 0.1667, 0.6667, 0.2583], ["H", 0.3333, 0.0, 0.2583], ["H", 0.1667, 0.1667, 0.2583], ["H", 0.3333, 0.5, 0.2583], ["H", 0.5, 0.8333, 0.2583], ["H", 0.5, 0.3333, 0.2583], ["H", 0.6667, 0.6667, 0.2583], ["H", 0.8333, 0.0, 0.2583], ["H", 0.6667, 0.1667, 0.2583], ["H", 0.8333, 0.5, 0.2583], ["H", 0.0, 0.8333, 0.2583], ["H", 0.0, 0.3333, 0.2583], ["Sc", 0.096, 0.579, 0.7797], ["O", 0.5016, 0.0098, 0.638], ["O", 0.2946, 0.8335, 0.8652], ["B", 0.659, 0.9332, 0.8067], ["O", 0.1335, 0.4479, 0.923], ["Sc", 0.0537, 0.7478, 0.8675], ["O", 0.9896, 0.8643, 0.7487], ["O", 0.089, 0.427, 0.8537], ["B", 0.777, 0.0666, 0.8964], ["O", 0.9127, 0.1993, 0.7525], ["O", 0.3335, 0.163, 0.9605], ["O", 0.6923, 0.73, 0.9223], ["B", 0.8375, 0.2568, 0.7661], ["O", 0.8374, 0.1794, 0.9651], ["B", 0.065, 0.0646, 0.6652], ["O", 0.0368, 0.487, 0.9648], ["B", 0.1281, 0.5324, 0.8337], ["O", 0.3643, 0.7364, 0.9057], ["Sc", 0.5216, 0.808, 0.9364], ["O", 0.0641, 0.1849, 0.6782], ["Sc", 0.1827, 0.0077, 0.7235], ["O", 0.1706, 0.5018, 0.748], ["O", 0.0318, 0.6064, 0.8992], ["O", 0.5318, 0.4928, 0.6363], ["O", 0.1887, 0.8319, 0.6379], ["O", 0.34, 0.6795, 0.9639], ["O", 0.1412, 0.9196, 0.8323], ["Sc", 0.9316, 0.0217, 0.7635], ["O", 0.8346, 0.0102, 0.8784], ["O", 0.6653, 0.3539, 0.6357], ["O", 0.7345, 0.0758, 0.8114], ["O", 0.069, 0.6211, 0.8303], ["O", 0.7237, 0.855, 0.7417], ["Sc", 0.5065, 0.3407, 0.9383], ["B", 0.094, 0.9859, 0.8171], ["B", 0.6046, 0.3054, 0.889], ["O", 0.6858, 0.3143, 0.8648], ["O", 0.6497, 0.4746, 0.6772], ["O", 0.504, 0.4904, 0.9639], ["B", 0.7271, 0.7329, 0.9509], ["O", 0.4849, 0.9625, 0.6964], ["Sc", 0.8401, 0.344, 0.6631], ["O", 0.2745, 0.8877, 0.9151], ["O", 0.3437, 0.6962, 0.6941], ["O", 0.3703, 0.8105, 0.7386], ["Sc", 0.7376, 0.4408, 0.7703], ["Sc", 0.6637, 0.5044, 0.8493], ["O", 0.0022, 0.021, 0.6382], ["B", 0.6858, 0.8024, 0.7138], ["Sc", 0.6848, 0.704, 0.6632], ["Sc", 0.1037, 0.3121, 0.7247], ["O", 0.5562, 0.2041, 0.9108], ["O", 0.3509, 0.0152, 0.7494], ["B", 0.3247, 0.8809, 0.7576], ["B", 0.6143, 0.4371, 0.6492], ["O", 0.5145, 0.8442, 0.8151], ["O", 0.0548, 0.3961, 0.6809], ["B", 0.9016, 0.7273, 0.7586], ["Sc", 0.1767, 0.6722, 0.9343], ["O", 0.8083, 0.681, 0.9637], ["B", 0.3235, 0.8307, 0.894], ["Sc", 0.554, 0.1527, 0.7247], ["O", 0.8434, 0.691, 0.8602], ["Sc", 0.3289, 0.0152, 0.665], ["Sc", 0.4445, 0.6279, 0.8106], ["Sc", 0.6801, 0.1564, 0.9387], ["O", 0.7588, 0.6762, 0.768], ["O", 0.9422, 0.6239, 0.7602], ["Sc", 0.8328, 0.8296, 0.8887], ["O", 0.6712, 0.8084, 0.9671], ["O", 0.1409, 0.8048, 0.964], ["O", 0.0303, 0.8874, 0.8999], ["O", 0.1586, 0.3456, 0.6377], ["O", 0.1521, 0.3348, 0.9658], ["O", 0.6937, 0.2112, 0.761], ["B", 0.0923, 0.3112, 0.664], ["O", 0.5201, 0.6541, 0.7681], ["O", 0.8225, 0.682, 0.6377], ["O", 0.7273, 0.8642, 0.792], ["O", 0.017, 0.9913, 0.9632], ["O", 0.6515, 0.9803, 0.9127], ["O", 0.5312, 0.5666, 0.838], ["O", 0.6529, 0.8366, 0.637], ["O", 0.3935, 0.1683, 0.7002], ["O", 0.3357, 0.1637, 0.637], ["O", 0.6543, 0.3183, 0.9631], ["O", 0.6775, 0.4096, 0.8107], ["Sc", 0.1509, 0.9655, 0.9367], ["O", 0.1179, 0.995, 0.6807], ["B", 0.3565, 0.828, 0.706], ["Sc", 0.3432, 0.8939, 0.8231], ["O", 0.8188, 0.1776, 0.6384], ["O", 0.5733, 0.4157, 0.8934], ["O", 0.5242, 0.9827, 0.9632], ["O", 0.3244, 0.6612, 0.6363], ["O", 0.9957, 0.516, 0.6373], ["Sc", 0.6684, 0.2197, 0.8235], ["B", 0.6731, 0.7538, 0.768], ["B", 0.1019, 0.411, 0.9514], ["O", 0.8329, 0.2123, 0.9029], ["O", 0.2285, 0.5527, 0.8115], ["O", 0.7157, 0.2028, 0.6915], ["O", 0.5925, 0.658, 0.7078], ["O", 0.2296, 0.8375, 0.6971], ["O", 0.2508, 0.8088, 0.7821], ["Sc", 0.3773, 0.6116, 0.7316], ["O", 0.9035, 0.3801, 0.7834], ["O", 0.7415, 0.8918, 0.6899], ["Sc", 0.6496, 0.0068, 0.6676], ["O", 0.1107, 0.1358, 0.7385], ["Sc", 0.9944, 0.4075, 0.8903], ["Sc", 0.4824, 0.3869, 0.7075], ["Sc", 0.1861, 0.6612, 0.6633], ["O", 0.5918, 0.3608, 0.7376], ["O", 0.0456, 0.0494, 0.8017], ["O", 0.4679, 0.0924, 0.8216], ["O", 0.3157, 0.4142, 0.7154]]}, "definitions": "The barrier for holes is the channel's valence edge less the insulator's, and that for electrons is the insulator's conduction edge less the channel's. By our own rule, the glass's valence edge passes over one filled level for every 20 anions, which in oxides usually puts it 0.2 to 0.7 eV under the highest, and with nitrogen can put it further. Its conduction edge passes over up to as many empty levels that are spread over fewer than ten atoms.", "run_times": ["r²SCAN and HSE06 on the channel's crystal (8 atoms): 8 s on 16 vCPUs (Intel Xeon).", "melt, quench and vibrations of the glass with PET-MAD, 6 runs (115 atoms): 1,455 to 3,035 s each on 4 vCPUs (AMD EPYC, Intel Xeon).", "r²SCAN relaxation of the glass in the DFT code, 6 runs (115 atoms): 181 to 1,124 s each on 16 vCPUs (AMD EPYC, Intel Xeon).", "levels of the glass in the DFT code, once with HSE06 and twice with dielectric-dependent PBE0, 6 runs (115 atoms): 339 to 747 s each on 16 vCPUs (AMD EPYC, Intel Xeon).", "melt and quench of the insulator on the channel with PET-MAD, 10 runs (285 atoms): 635 to 2,278 s each on 16 vCPUs (AMD EPYC, Intel Xeon).", "r²SCAN relaxation of the stack in the DFT code, 10 runs (381 atoms): 304 to 565 s each on 16 vCPUs (AMD EPYC, Intel Xeon)."]}